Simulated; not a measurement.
{"formula": "Zn2In2S5", "space_group": "P6_3mc", "property": "Bader charges", "method": {"name": "r²SCAN+rVV10, with Bader's analysis of the density", "program": "our DFT code", "known_error": "In our tests on over 100 crystals, our DFT code's and VASP's mean charges of an element differed by 0.01 e in the median, and by about 0.3 e at most, in perchlorates, where our DFT code's match a calculation with all the electrons."}, "notes": ["Sites are numbered by element in the order of the structure's list, and are given only where an element's atoms differ by 0.05 e or more.", "A Bader charge is not an oxidation state: in a salt it's usually smaller, and in an alloy it also counts how the atoms share the space.", "Our own script averages the atoms' charges, and gives any maximum of the density on a bond between two like atoms of a non-metal or metalloid to those atoms."], "caution": "The crystal's structure or ground state is in some doubt; see the notes after the results.", "structure": {"cell": {"a": 3.864, "c": 30.315}, "sites": [["Zn", "2b", "1/3", "2/3", 0], ["Zn", "2b", "1/3", "2/3", 0.2538], ["In", "2a", 0, 0, 0.3763], ["In", "2b", "1/3", "2/3", 0.6433], ["S", "2b", "1/3", "2/3", 0.1096], ["S", "2b", "1/3", "2/3", 0.3273], ["S", "2b", "1/3", "2/3", 0.5207], ["S", "2b", "1/3", "2/3", 0.7255], ["S", "2b", "1/3", "2/3", 0.919]], "relaxed_in": "r²SCAN+rVV10", "starting_structure": "a calculated one from the Materials Project"}, "values": {"mean_charges_e": {"Zn": 0.96, "In": 1.37, "S": -0.93}, "charges_of_unlike_sites_e": {"In1": 1.46, "In2": 1.29, "S1": -0.81, "S2": -0.99, "S3": -0.97, "S4": -0.96, "S5": -0.94}, "mean_basin_volumes_Å3": {"Zn": 13.3, "In": 16.8, "S": 27.2}}, "ground_state": {"method": "r²SCAN+rVV10", "program": "our DFT code", "energy_above_hull_meV_per_atom": 85, "magnetic_order": "none"}, "notes_on_the_results": {"notes": ["The remaining notes are on the crystal's structure and ground state.", "In r²SCAN+rVV10, a gap as narrow as this crystal's is often half the real one, or less."]}, "run_times": {"this_property": ["Our DFT code, r²SCAN+rVV10 single point with Bader charges (18 atoms, 200 k-points): 17 s on 16 vCPUs (AMD EPYC)."]}}